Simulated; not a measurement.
{"material": "MgAl₂S₄ on Sb₂Te₃", "family": "stacked monolayers of unlike semiconductors", "design": {"first": "Sb2Te3", "second": "MgAl2S4"}, "what": "The band offsets of one monolayer on another. The barrier for an electron is the second sheet's conduction edge less the first's, and for a hole the first's valence edge less the second's. Where a sheet's two faces are of different elements, the one named last faces the other sheet. A polar sheet's free structure may be given either way up. No sheet's stability was tested. Structures are Cartesian, in Å.", "method": "Each free sheet is relaxed in r²SCAN+rVV10 within its structure type, after a rough relaxation in PBEsol. Its band edges against the vacuum are HSE06's, with r²SCAN's shift by spin–orbit coupling. A slightly strained common cell, relaxed in r²SCAN+rVV10, adds the dipole that joining makes. It stands for a twisted or incommensurate stack, on which the spacing and binding depend. The sheets' mixing of states and screening of each other are left out, as are excitons, and an alloy is one ordered cell. All is in VASP, without spin polarisation.", "check_against_measurements": {"summary": "No barrier for electrons was scored against a measurement in this family. Five between dichalcogenides of Mo, W or Pt were missed by 0.07 eV on average (Baranowski 2017, Li 2021, Catanzaro 2023, Zhao 2024, Zhang 2025). The one that was found for another sheet, from MoS₂ into BN, is converted from two measurements for holes that disagree (Xing 2020, Huberich 2026), and the calculation is 1.3 eV under their mean. The barrier for holes failed its check, mostly through doubtful measurements that it missed by up to 2.8 eV, as from WSe₂ into SnS₂ (Zribi 2019). It was 0.4 to 0.5 eV too small into BN from three dichalcogenides (Ulstrup 2019, Sushko 2020, Magorrian 2022), and 0.4 too large from MoSe₂ into PbI₂ (Xiao 2020). From WS₂ into GaS it is 0.97 eV, against 0.58 for stoichiometric GaS and 0.92 for a sulphur-poor film (Lu 2021). The least change below is a guess from those misses. No binding energy was checked.", "properties": {"barrier for electrons": {"bar": "unchecked", "least_change_taken_as_resolved": "0.6 eV"}}, "failed": {"barrier for holes": "an error in a change of 1.12 eV, against a bar of 0.35 and 1.07 for predicting no change, mostly through three doubtful measurements among nine"}}, "first": {"name": "Sb2Te3", "formula": "Sb2Te3", "structure_type": "five planes, like Bi₂Te₃", "edges_against_the_facing_vacuum_eV": {"r2SCAN": {"valence": -5.108, "conduction": -4.169}, "HSE06": {"valence": -5.252, "conduction": -4.156}, "HSE06_with_spin_orbit_shift": {"valence": -5.186, "conduction": -4.468}}, "edges_in_this_cell's_zone": ["0.35 Å⁻¹ from Γ", "Γ"], "gap_eV": 0.718, "least_direct_gap_eV": 0.953, "vacuum_rise_from_far_to_facing_side_eV": 0.0, "before_relaxing": {"symbols": ["Te", "Sb", "Te", "Sb", "Te"], "cell": [[4.245, 0.0, 0.0], [-2.1225, 3.676278, 0.0], [0.0, 0.0, 19.66]], "positions": [[0.0, 0.0, 7.0], [0.0, 2.450852, 8.415], [2.1225, 1.225426, 9.83], [0.0, 0.0, 11.245], [0.0, 2.450852, 12.66]]}, "relaxed": {"symbols": ["Te", "Sb", "Te", "Sb", "Te"], "cell": [[4.262789, 0.0, 0.0], [-2.131394, 3.691684, 0.0], [0.0, 0.0, 21.381159]], "positions": [[0.0, 0.0, 7.0], [0.0, 2.461122, 8.701821], [2.131394, 1.230561, 10.690579], [-0.0, 0.0, 12.679337], [0.0, 2.461122, 14.381159]]}}, "second": {"name": "MgAl2S4", "formula": "MgAl2S4", "structure_type": "octahedra between two planes of tetrahedra", "edges_against_the_facing_vacuum_eV": {"r2SCAN": {"valence": -5.553, "conduction": -3.004}, "HSE06": {"valence": -5.929, "conduction": -2.881}, "HSE06_with_spin_orbit_shift": {"valence": -5.899, "conduction": -2.881}}, "edges_in_this_cell's_zone": ["Γ", "M"], "gap_eV": 3.018, "least_direct_gap_eV": 3.237, "vacuum_rise_from_far_to_facing_side_eV": -0.0, "before_relaxing": {"symbols": ["Mg", "S", "Al", "S", "Al", "S", "S"], "cell": [[3.715232, 0.0, 0.0], [-1.857616, 3.217485, 0.0], [0.0, 0.0, 23.038373]], "positions": [[0.0, 0.0, 11.519186], [-0.0, 2.14499, 10.138035], [-0.0, 2.14499, 7.967679], [1.857616, 1.072495, 12.900337], [1.857616, 1.072495, 15.070693], [0.0, 0.0, 7.0], [0.0, 0.0, 16.038372]]}, "relaxed": {"symbols": ["Mg", "S", "Al", "S", "Al", "S", "S"], "cell": [[3.6778, 0.0, 0.0], [-1.8389, 3.185068, 0.0], [0.0, 0.0, 22.991426]], "positions": [[0.0, 0.0, 11.495713], [-0.0, 2.123379, 10.111002], [-0.0, 2.123379, 7.956874], [1.8389, 1.061689, 12.880424], [1.8389, 1.061689, 15.034552], [0.0, 0.0, 7.0], [0.0, 0.0, 15.991426]]}}, "alignment": "type I, with both carriers lowest in Sb₂Te₃", "barriers_from_first_into_second_eV": {"electron": 1.504, "hole": 0.797}, "stack": {"principal_strains": [[-0.0019, -0.0019], [0.0019, 0.0019]], "spacing_A": 3.675, "rigid_binding_meV_per_A2": 12.8, "rise_of_second_sheet_by_the_dipole_eV": -0.083, "before_relaxing": {"symbols": ["Te", "Sb", "Te", "Sb", "Te", "Te", "Sb", "Te", "Sb", "Te", "Te", "Sb", "Te", "Sb", "Te", "Mg", "S", "Al", "S", "Al", "S", "S", "Mg", "S", "Al", "S", "Al", "S", "S", "Mg", "S", "Al", "S", "Al", "S", "S", "Mg", "S", "Al", "S", "Al", "S", "S"], "cell": [[7.369497, 0.0, 0.0], [-3.684749, 6.382171, 0.0], [0.0, 0.0, 33.864585]], "positions": [[-0.0, 4.254781, 7.0], [2.456498, 4.254781, 8.701821], [1.228249, 2.127391, 10.690579], [-0.0, 4.254781, 12.679337], [2.456498, 4.254781, 14.381159], [0.0, 0.0, 7.0], [2.456498, 0.0, 8.701821], [-2.456499, 4.254781, 10.690579], [0.0, 0.0, 12.679337], [2.456498, 0.0, 14.381159], [3.684748, 2.12739, 7.0], [-1.22825, 2.127391, 8.701821], [4.912998, 1e-06, 10.690579], [3.684748, 2.12739, 12.679337], [-1.22825, 2.127391, 14.381159], [-1.532374, 3.361086, 22.368872], [0.31, 2.29739, 23.753583], [0.31, 2.29739, 25.907711], [5.837122, 1.233695, 20.984161], [5.837122, 1.233695, 18.830033], [-1.532374, 3.361086, 26.864585], [-1.532374, 3.361086, 17.873159], [2.152374, 3.361086, 22.368872], [3.994749, 2.29739, 23.753583], [3.994749, 2.29739, 25.907711], [2.152374, 1.233695, 20.984161], [2.152374, 1.233695, 18.830033], [2.152374, 3.361086, 26.864585], [2.152374, 3.361086, 17.873159], [0.31, 0.17, 22.368872], [-1.532374, 5.488476, 23.753583], [-1.532374, 5.488476, 25.907711], [3.994748, 4.424781, 20.984161], [3.994748, 4.424781, 18.830033], [0.31, 0.17, 26.864585], [0.31, 0.17, 17.873159], [3.994748, 0.17, 22.368872], [2.152374, 5.488476, 23.753583], [2.152374, 5.488476, 25.907711], [0.31, 4.424781, 20.984161], [0.31, 4.424781, 18.830033], [3.994748, 0.17, 26.864585], [3.994748, 0.17, 17.873159]]}, "relaxed": {"symbols": ["Te", "Sb", "Te", "Sb", "Te", "Te", "Sb", "Te", "Sb", "Te", "Te", "Sb", "Te", "Sb", "Te", "Mg", "S", "Al", "S", "Al", "S", "S", "Mg", "S", "Al", "S", "Al", "S", "S", "Mg", "S", "Al", "S", "Al", "S", "S", "Mg", "S", "Al", "S", "Al", "S", "S"], "cell": [[7.369497, 0.0, 0.0], [-3.684749, 6.382171, 0.0], [0.0, 0.0, 34.048409]], "positions": [[-0.000789, 4.254778, 7.000767], [2.455929, 4.254677, 8.703908], [1.228157, 2.128707, 10.69227], [-0.000426, 4.255728, 12.679724], [2.458709, 4.261782, 14.384198], [-0.00056, 0.000174, 7.0], [2.455357, 0.000187, 8.703519], [-2.456628, 4.253852, 10.69258], [-0.001553, -0.000175, 12.683201], [2.451104, -0.00029, 14.389322], [3.68395, 2.127552, 7.000698], [-1.228627, 2.127648, 8.703656], [4.911253, -9e-06, 10.693377], [3.68462, 2.126986, 12.68004], [-1.226948, 2.121287, 14.387272], [-1.525993, 3.359956, 22.558952], [0.309134, 2.297895, 23.939364], [0.308448, 2.297967, 26.094494], [5.837979, 1.233407, 21.170098], [5.837292, 1.233484, 19.014016], [-1.533746, 3.361601, 27.048409], [-1.533669, 3.364927, 18.063118], [2.158701, 3.359974, 22.559065], [3.993504, 2.297876, 23.939365], [3.993182, 2.297971, 26.094439], [2.153066, 1.232319, 21.170436], [2.151735, 1.232473, 19.014631], [2.151008, 3.361631, 27.048401], [2.151175, 3.356169, 18.06724], [0.316357, 0.168726, 22.558678], [-1.533439, 5.488941, 23.939506], [-1.533948, 5.48904, 26.094486], [3.994884, 4.424298, 21.170619], [3.99467, 4.425979, 19.014837], [0.308616, 0.170544, 27.048409], [0.308679, 0.169619, 18.05585], [4.001099, 0.168717, 22.558921], [2.151129, 5.489016, 23.939427], [2.1508, 5.489069, 26.094452], [0.31065, 4.424248, 21.170684], [0.30934, 4.425568, 19.015285], [3.993373, 0.17055, 27.048404], [3.998389, 0.169892, 18.059944]]}}, "run_times": ["r²SCAN+rVV10 relaxation of a free sheet in VASP, on 8×8 k-points (5 atoms): 645 s on 16 vCPUs (Intel Xeon).", "r²SCAN and HSE06 bands of a free sheet in VASP, on 12×12 k-points, 2 runs (5 to 7 atoms): 214 to 626 s each on 16 vCPUs (AMD EPYC, Intel Xeon).", "r²SCAN bands of a free sheet with spin–orbit coupling in VASP, on 24×24 k-points, 2 runs (5 to 7 atoms): 370 to 425 s each on 16 vCPUs (AMD EPYC).", "r²SCAN+rVV10 relaxation of a free sheet in VASP, on 9×9 k-points (7 atoms): 466 s on 16 vCPUs (AMD EPYC).", "r²SCAN+rVV10 search for the stack's spacing in VASP, on 3×3 k-points (43 atoms): 892 s on 16 vCPUs (Intel Xeon).", "r²SCAN+rVV10 relaxation of the stack in VASP, on 3×3 k-points (43 atoms): 1,049 s on 16 vCPUs (Intel Xeon).", "r²SCAN+rVV10 energy and dipole of the stack in VASP, on 3×3 k-points (43 atoms): 570 s on 16 vCPUs (Intel Xeon).", "r²SCAN+rVV10 energy and dipole of the stack's lower sheet in VASP, on 3×3 k-points (15 atoms): 317 s on 16 vCPUs (Intel Xeon).", "r²SCAN+rVV10 energy and dipole of the stack's upper sheet in VASP, on 3×3 k-points (28 atoms): 430 s on 16 vCPUs (AMD EPYC)."]}